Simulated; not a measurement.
{"formula": "TaRu2Rh", "space_group": "P4/mmm", "property": "electric field gradients and quadrupole couplings", "method": {"name": "r²SCAN", "program": "dft", "known_error": "In our tests on 74 crystals, 83 quadrupole couplings of various elements lay typically 10% from the measured ones, and within 25% four times in five, though small ones can be far off."}, "notes": ["The gradients are for atoms at rest. Vzz is the tensor's principal value of largest size. A coupling is the size of eQVzz/h, for the isotope's tabulated quadrupole moment Q (Stone, IAEA, INDC(NDS)-0833, 2021).", "Spin–orbit coupling is left out, which can move the gradients at and beside Ta. In our tests it moved some heavy elements' by next to nothing, and Bi's in Bi₂Se₃ by over half."], "caution": "Some of these results are doubtful; see the notes after them.", "values": {"sites": {"Ta": {"Vzz_1e21_V_per_m2": -1.48, "asymmetry": 0.0, "isotope": "181Ta", "quadrupole_coupling_size_MHz": 113, "highest_NQR_line_MHz": 24.3}, "Ru": {"Vzz_1e21_V_per_m2": -1.34, "asymmetry": 0.23, "Vzz_axis": "along c", "isotope": "101Ru", "quadrupole_coupling_size_MHz": 14.9, "highest_NQR_line_MHz": 4.42}, "Rh": {"Vzz_1e21_V_per_m2": -3.36, "asymmetry": 0.0}}}, "structure": {"cell": {"a": 3.855, "c": 3.895}, "sites": [["Ta", "1a", 0, 0, 0], ["Ru", "2e", 0, 0.5, 0.5], ["Rh", "1c", 0.5, 0.5, 0]], "relaxed_in": "r²SCAN", "starting_structure": "a calculated one from the Alexandria database"}, "ground_state": {"method": "r²SCAN", "program": "dft", "energy_above_hull_meV_per_atom": 40, "magnetic_order": "none"}, "notes_on_the_results": {"notes": ["By Löwdin's projections, Ru's d orbitals hold 7.27 electrons, and dxy + dx²−y² − (dxz + dyz)/2 − dz² is −0.10, with z along the axis of Vzz. These counts move charge from anions to cations, so they compare only between sites with like neighbours, and to about 0.03 electron. A positive imbalance makes Vzz more positive, but uneven p orbitals, which aren't counted, often outweigh it.", "At Ta and Rh, a coarser mesh of k-points may change the gradient by up to a quarter, or by 0.04 × 10²¹ V/m² where it is small."]}, "run_times": {"this_property": ["r²SCAN single point with electric field gradients (4 atoms, 17,100 k-points): 16 s on 16 vCPUs (AMD EPYC).", "r²SCAN single point with electric field gradients (4 atoms, 6,750 k-points): 24 s on 4 vCPUs (AMD EPYC).", "r²SCAN single point (4 atoms, 3,456 k-points): 19 s on 4 vCPUs (AMD EPYC).", "Together these used 7.1 vCPU-minutes."]}}